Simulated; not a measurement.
{"formula": "Ca2BiInO6", "space_group": "P2_1/c", "property": "band gap", "method": {"name": "HSE06, without phonons or spin–orbit coupling, but for the values that name the coupling", "program": "dft", "known_error": "In our tests on 31 oxides and halides of Zn, Cd, Ga, In, Ge, Sn or Sb, HSE06's gap was nearly always narrower than the measured one, by 0.55 eV on average."}, "notes": ["The change that spin–orbit coupling makes to the gap is from HSE06 made self-consistent with it."], "values": {"band_gap_eV": 2.58, "gap_type": "direct", "valence_top_at": "Γ", "conduction_bottom_at": "Γ", "least_direct_gap_eV": 2.58, "band_gap_with_spin_orbit_eV": 2.58, "least_direct_gap_with_spin_orbit_eV": 2.58}, "structure": {"cell": {"a": 5.609, "b": 5.832, "c": 9.799, "beta": 124.58}, "sites": [["Ca", "4e", 0.2692, 0.0585, 0.752], ["Bi", "2a", 0, 0, 0], ["In", "2d", 0.5, 0, 0.5], ["O", "4e", 0.1275, 0.0522, 0.246], ["O", "4e", 0.2544, 0.7022, 0.0651], ["O", "4e", 0.3628, 0.1935, 0.0591]], "relaxed_in": "r²SCAN", "starting_structure": "a calculated one from the Alexandria database"}, "ground_state": {"method": "r²SCAN", "program": "dft", "energy_above_hull_meV_per_atom": 0, "band_gap_eV": 1.9, "band_gap_with_spin_orbit_eV": 1.91, "magnetic_order": "none"}, "run_times": {"this_property": ["HSE06 single point with band energies, 2 runs (20 atoms): 16 s (18 k-points, bands at 1 k-point) and 40 s (36 k-points, bands at 6 k-points) on 16 vCPUs (AMD EPYC).", "HSE06+SOC single point with band energies (20 atoms, 18 k-points, bands at 1 k-point): 86 s on 32 vCPUs (AMD EPYC).", "Together these used 61 vCPU-minutes."]}}